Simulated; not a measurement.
{"formula": "Li4MnFe3(BO3)4", "space_group": "P1", "property": "Bader charges", "method": {"name": "r²SCAN+U (U = 1.7 eV on Mn and 2.5 eV on Fe), with Bader's analysis of the density", "program": "our DFT code", "known_error": "In our tests on over 100 crystals, our DFT code's and VASP's mean charges of an element differed by 0.01 e in the median, and by about 0.3 e at most, in perchlorates, where our DFT code's match a calculation with all the electrons."}, "notes": ["A Bader charge is not an oxidation state: in a salt it's usually smaller, and in an alloy it also counts how the atoms share the space.", "Our own script averages the atoms' charges, and gives any maximum of the density on a bond between two like atoms of a non-metal or metalloid to those atoms.", "The remaining notes are on the crystal's structure and ground state.", "In our tests on oxides, the gap in r²SCAN with a U missed measured ones by 0.5 eV on average, and was about as often too wide as too narrow.", "r²SCAN+U can choose the wrong magnetic order, or give one to a crystal that really has none."], "caution": "The crystal's structure or ground state is in some doubt; see the notes after the results.", "structure": {"cell": {"a": 5.166, "b": 5.158, "c": 10.193, "alpha": 90.54, "beta": 90.74, "gamma": 119.95}, "sites": [["Li", "1a", 0, 0, 0], ["Li", "1a", 0.0129, 0.9886, 0.498], ["Li", "1a", 0.3235, 0.3314, 0.2509], ["Li", "1a", 0.34, 0.3068, 0.7508], ["Mn", "1a", 0.3337, 0.6582, 0.9684], ["Fe", "1a", 0.671, 0.9727, 0.716], ["Fe", "1a", 0.6614, 0.3241, 0.4699], ["Fe", "1a", 0.9826, 0.6543, 0.219], ["B", "1a", 0.3355, 0.6599, 0.4601], ["B", "1a", 0.6669, 0.9919, 0.2125], ["B", "1a", 0.6667, 0.3199, 0.9593], ["B", "1a", 1.0014, 0.6515, 0.7089], ["O", "1a", 0.0264, 0.9293, 0.6947], ["O", "1a", 0.0852, 0.6831, 0.4327], ["O", "1a", 0.2476, 0.6305, 0.7468], ["O", "1a", 0.3166, 0.3844, 0.4469], ["O", "1a", 0.3893, 0.2918, 0.9447], ["O", "1a", 0.4111, 0.7218, 0.1844], ["O", "1a", 0.6028, 0.9083, 0.4985], ["O", "1a", 0.6455, 0.2384, 0.2504], ["O", "1a", 0.7028, 0.0765, 0.9296], ["O", "1a", 0.7292, 0.3961, 0.6825], ["O", "1a", 0.9091, 0.5874, 0.0016], ["O", "1a", 0.9443, 0.0174, 0.1985]], "relaxed_in": "r²SCAN+U (U = 1.7 eV on Mn and 2.5 eV on Fe)", "starting_structure": "a calculated one from the Materials Project"}, "values": {"mean_charges_e": {"Li": 0.9, "Mn": 1.52, "Fe": 1.46, "B": 2.41, "O": -1.59}, "mean_basin_volumes_Å3": {"Li": 3.0, "Mn": 10.8, "Fe": 10.6, "B": 1.5, "O": 14.6}}, "ground_state": {"method": "r²SCAN+U", "program": "our DFT code", "energy_above_hull_meV_per_atom": 2, "magnetic_order": "antiferromagnetic"}, "notes_on_the_results": {"notes": ["The remaining notes are on the crystal's structure and ground state.", "The lowest calculated mixture of competing phases rests on the fitted energy of Fe, with which that metal's compounds are usually off by 0.1 eV for each of its atoms, and seldom by over 0.3. Alloys and other metal-rich compounds of Fe are left out in r²SCAN+U, and one of them might lower the mixture."]}, "run_times": {"this_property": ["Our DFT code, r²SCAN+U single point with Bader charges (48 atoms, 84 k-points, spin-polarised): 2.8 min on 16 vCPUs (AMD EPYC)."]}}